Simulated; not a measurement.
{"molecule": "ZrCl4(PMe3)", "what": "The cross section and rate for the ionisation of tetrachloro(trimethylphosphine)zirconium by electrons, with its polarisability, in the gas", "formula": "C3H9Cl4PZr", "ligands": {"PMe3": "trimethylphosphine"}, "about": "Each species is calculated as one molecule in vacuum, in its lowest form found. Molecules are chosen to fill series, and some have never been made.", "series": ["The ions of MCl4(PMe3), in the gas", "The ions of ZrCl4L (L neutral), in the gas"], "method": {"structure": "The lowest form found of the neutral, a singlet, from starts that the learned potential OrbMol-v2 proposed. It was relaxed in ωB97X-D3(BJ), in PySCF.", "cross_section": "The binary-encounter-Bethe (BEB) model of Kim and Rudd (Phys. Rev. A 50, 3954), a formula with no fitted constant, on the binding and kinetic energies of Hartree–Fock orbitals from PySCF 2.15.1. Those are in def2-TZVP. The level with the largest share (95%) of the orbital that ωB97X-D3(BJ)'s ion lacks is moved to ωB97M-V's vertical ionisation energy, as is any that lies above that, and the others keep Hartree–Fock's energies, which are often too deep. The rates depend strongly on those levels, so they're rougher than the peak. It's the total over all the ions that a collision gives, but leaves out excitation followed by autoionisation. Orbitals of like energies are listed together. Atoms beyond Ne have that basis uncontracted, and SBKJC core potentials, after Huo and Kim (Chem. Phys. Lett. 319, 576). Ionisation from those cores is left out.", "on_G₀W₀'s_levels": "The same sum, on ωB97X-D3(BJ)'s orbitals in that basis, with their binding energies from PySCF's G₀W₀ (density-fitted, by analytic continuation), and with no level moved. Each estimates a band of the photoelectron spectrum, without spin–orbit coupling, though beyond about 20 eV a real band often breaks up into satellites. Levels that DFT puts deeper than 40 eV only keep DFT's energies, and are marked so. A level's make-up is Löwdin's, in the free atoms' orbitals.", "dipole_and_polarisability": "ωB97M-V without its VV10 term, in PySCF, with all electrons in x2c-TZVPPall and diffuse functions. The polarisability is the electronic part alone, from the dipole in small static fields."}, "checks_against_measurements": ["On 1 measured peak cross section of a transition metal's compound, BEB on Hartree–Fock's levels is off by 0.30 Å² (2.0%), but that is too few to judge. BEB on G₀W₀'s levels is off by 9.7%.", "The rates, and the cross sections away from the peak, aren't checked.", "On 23 measured first photoelectron bands of transition metals' compounds (mostly closed shells), G₀W₀ is off by a mean of 0.25 eV (2.6%) and at most 0.7 eV, which passes the limit of 5% that was set beforehand. Their deeper levels aren't checked.", "On 16 measured polarisabilities (of hydrides, halides, three metallocenes and OsO4), ωB97M-V is off by a mean of 0.31 Å³ (3.6%), which passes the limit of 6% that was set beforehand, as do its trends. It had no case like this one, so this counts as unchecked."], "vertical_ionisation_energy_eV": {"ωB97M-V": 9.45, "PBE0-D3(BJ)": 9.15, "r²SCAN-D4": 8.94, "B2GP-PLYP-D3(BJ)": 9.35}, "Hartree–Fock_orbitals_[binding_eV,kinetic_eV,electrons]": [[10.4, 24.7, 2, "moved to the ionisation energy"], [11.9, 23.7, 4], [12.5, 23.3, 2], [13.0, 23.1, 6], [13.3, 22.6, 4], [13.7, 26.9, 6], [14.0, 25.8, 4], [14.4, 23.4, 2], [15.5, 27.6, 2], [16.1, 26.1, 4], [16.9, 23.9, 4], [17.4, 22.2, 2], [20.7, 22.2, 2], [26.5, 33.6, 4], [28.8, 16.3, 6], [29.0, 23.1, 2], [29.4, 16.1, 2], [43.6, 40.5, 6], [71.0, 27.9, 2], [306.3, 435.9, 6]], "BEB_cross_section_Å²": {"10 eV": 0.0947, "12 eV": 0.469, "15 eV": 2.95, "20 eV": 9.46, "30 eV": 18.4, "50 eV": 25.7, "70 eV": 27.1, "100 eV": 26.2, "200 eV": 20.5, "500 eV": 11.8, "1000 eV": 7.13}, "its_peak": {"eV": 72, "Å²": 27.2}, "BEB_rate_coefficient_for_Maxwellian_electrons_m³_per_s": {"kT = 2 eV": {"value": 4.6e-16, "with_the_methods'_highest_and_lowest_ionisation_energies": [4.6e-16, 5.4e-16]}, "kT = 3 eV": {"value": 4.4e-15, "with_the_methods'_highest_and_lowest_ionisation_energies": [4.4e-15, 4.7e-15]}, "kT = 5 eV": {"value": 3.2e-14, "with_the_methods'_highest_and_lowest_ionisation_energies": [3.2e-14, 3.4e-14]}, "kT = 10 eV": {"value": 1.8e-13, "with_the_methods'_highest_and_lowest_ionisation_energies": [1.8e-13, 1.8e-13]}}, "on_G₀W₀'s_levels": {"G₀W₀_levels_[binding_eV,kinetic_eV,electrons,make-up]": [[9.7, 25.2, 2, "37% P 3p, 36% Cl 3p"], [11.0, 24.1, 4, "98% Cl 3p"], [11.5, 23.6, 2, "99% Cl 3p"], [12.0, 23.5, 6, "92% Cl 3p"], [12.3, 23.2, 4, "73% Cl 3p"], [12.6, 25.8, 2, "62% Cl 3p"], [12.8, 28.1, 4, "44% C 2p, 20% Cl 3p"], [12.9, 26.2, 4, "68% Cl 3p"], [13.2, 23.6, 2, "84% Cl 3p"], [14.5, 28.2, 2, "59% C 2p, 39% H 1s"], [15.0, 26.5, 4, "59% C 2p, 35% H 1s"], [15.7, 24.0, 4, "57% C 2p, 29% H 1s"], [16.1, 22.2, 2, "54% C 2p, 28% H 1s"], [18.6, 23.2, 2, "37% C 2p, 26% P 3s"], [23.3, 34.4, 4, "52% C 2s, 35% H 1s"], [24.0, 16.2, 6, "91% Cl 3s"], [24.6, 20.6, 2, "42% Cl 3s, 22% C 2s"], [24.9, 18.4, 2, "44% Cl 3s"], [38.2, 40.4, 6, "97% Zr 4p"], [62.4, 27.9, 2, "98% Zr 4s", "DFT's"], [280.3, 435.5, 6, "99% C 1s", "DFT's"]], "BEB_cross_section_Å²": {"10 eV": 0.0486, "12 eV": 0.667, "15 eV": 4.68, "20 eV": 12.4, "30 eV": 22.5, "50 eV": 30.2, "70 eV": 31.3, "100 eV": 29.9, "200 eV": 23.1, "500 eV": 13.2, "1000 eV": 7.91}, "its_peak": {"eV": 68, "Å²": 31.3}, "BEB_rate_coefficient_for_Maxwellian_electrons_m³_per_s": {"kT = 2 eV": 6.6e-16, "kT = 3 eV": 6.1e-15, "kT = 5 eV": 4.3e-14, "kT = 10 eV": 2.2e-13}, "agreement": "Its first level, at 9.69 eV, is 3% above ωB97M-V's vertical ionisation energy. Its peak is 15% above that on Hartree–Fock's levels, and its rate at kT = 3 eV is 40% above theirs."}, "in_ωB97M-V": {"dipole_moment_D": 6.35, "mean_polarisability_Å³": 24.1}, "atoms_in_ωB97X-D3(BJ)_Å": "Zr 0.000 0.000 0.000; Cl -1.159 -1.061 1.758; Cl 1.830 -1.470 -0.199; Cl -1.657 -0.089 -1.671; Cl 0.415 2.095 0.988; C 1.556 0.151 -3.515; P 1.345 1.206 -2.053; C 3.028 1.735 -1.629; C 0.546 2.706 -2.690; H 2.101 0.677 -4.313; H 2.110 -0.754 -3.226; H 0.565 -0.151 -3.884; H 2.978 2.451 -0.796; H 3.607 0.860 -1.302; H 3.528 2.206 -2.489; H 0.450 3.436 -1.874; H -0.462 2.451 -3.049; H 1.127 3.149 -3.513", "run_times": ["ωB97X-D3(BJ) relaxations of a neutral species, with its vibrations, and its single points in four functionals and with spin–orbit coupling, and its ions at that structure, its Hartree–Fock orbitals and its dipole in small fields, in PySCF (18 atoms): 1,405 s on 16 vCPUs (AMD EPYC).", "ωB97X-D3(BJ) single points of a neutral and its cation, with the neutral's Hartree–Fock orbitals and G0W0 levels, in PySCF (18 atoms): 255 s on 16 vCPUs (Intel Xeon)."]}